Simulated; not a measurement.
{"series": "Al in place of the X (X is the site's own atom), at the dangling bond that H168 leaves in a stack of Si₃N₄ on the polar faces of Al₀.₂₅Ga₀.₇₅N, and in stacks of the same bonding, by the channel's share of Al", "what_changes": "the channel's share of Al", "about": "These values are gathered from the members' own records, and the series may have further members that aren't given here. A pair of members is compared in the methods that have both. The methods disagree on it if two put it in opposite orders, each by more than any stated margin, and it's otherwise too close to tell if one is within that margin. Signs are counted likewise. A percentage is null where the mean size is within the margin. Agreement between methods doesn't show that they're right.", "quantities": [{"quantity": "the energy that passivation takes up, in eV, with atoms exchanged with their elements and the Fermi level at mid-gap in the material that each member names", "methods_and_checks": [{"for": ["0%: a dangling bond on Si, backed by three N, with GaN"], "about": "Plane-wave PAW DFT, with waves that fade out about a cutoff of 510 eV and end at 561, the one k-point (¼, ¼, ¼) and 0.01 eV of Gaussian smearing. The meta-GGA r²SCAN and the screened hybrid HSE06 each relaxed all the atoms, at a fixed lattice. The learned potential PET-MAD proposed the forms. Each defect is in its lowest held charge, and a group such as OH is whole unless a note says otherwise. A layer's band edges are calculated apart, in the same functional on a k-mesh, and lined up by the potential at its inner atoms. They are the bulk material's, and lack a thin layer's confinement, though a monolayer's are those of the lone sheet. A crystal's have r²SCAN's shift from spin–orbit coupling, which nothing else has, and a glass's lie in the tails of its bands. Against 10 measured activation energies of H₂'s reaction with dangling bonds and of the H's loss, with zero-point terms, HSE06 was 0.35 eV off on average (16% of their size). That missed our marks, but beat predicting no change between like cases. The others' mean misses were: HISS 0.36 eV (17%), r²SCAN 0.39 eV (18%). At the Si and Ge of a channel, its barriers counted from H₂ in the gas were on average 0.33 eV too low (21%), and its energies to free an H atom 0.48 eV too high (18%). Some of the measured barriers count from H₂ dissolved in the oxide, which could move that first error by 0.1 eV (6%) either way. Those are all in Si, SiGe, SiC or SiO₂, and no other material's, passivant's or step's energy was checked. r²SCAN's anharmonic X–H stretches were on average 2.6% from 12 measured ones, some of them on free surfaces. That failed our check, as it did no better between like cases than predicting no change. Against 10 measured levels of dangling bonds at Si and SiC under SiO₂, HSE06 was 0.58 eV off on average (28% of the gap). That failed our check, as it did no better between like cases than predicting no change. On Si its +1/0 levels were on average 0.31 eV too low (28%), and its 0/−1 levels 0.13 eV too high (12%). On SiC those of a C adatom over a second-layer C, which may not be the measured centre, were 2.01 eV too high (62%). On the hollow site, which was tried afterwards, its +1/0 level was 0.43 eV too low (13%), and its 0/−1 level 0.92 eV too high (28%). Against 46 measured levels of main-group defects in bulk crystals, placed in the middle of such stacks' channels, HSE06 gave a value for 43, and was 0.13 eV off on average (7% of the gap). That missed our marks, but beat predicting no change between like cases. Against 24 measured levels of transition metals placed likewise, HSE06 was 0.18 eV off on average (13% of the gap). That passed our check. Against 9 measured levels in insulators, which are less surely assigned, HSE06 gave a value for 7, and was 0.54 eV off on average (8% of the insulator's calculated gap), mostly too low. That missed our marks, but beat predicting no change between like cases. Against 36 measured valence offsets at insulators, HSE06 was 0.73 eV off on average (36% of their size), mostly too low. That missed our marks, but beat predicting no change between like cases. HSE06's isotropic hyperfine couplings were a median of 22% from 9 measured ones. That missed our marks, but beat predicting no change between like cases. For Si₃N₄ on the polar faces of GaN, the HSE06 barrier for holes from amorphous Si₃N₄ into GaN, at its (0001) face, is 0.10 eV (23%) over the median of 4 laboratories' measurements, which span 1.6 eV. For Si₃N₄ on the polar faces of GaN, the HSE06 barrier for holes from GaN into amorphous Si₃N₄, at its (000-1) face, is 0.51 eV (11% of the latter layer's calculated gap) under the median of 2 laboratories' measurements. At the nitride's K centre (a dangling bond on Si with three N behind it), HSE06 had the neutral's spin on that Si, as measured, at 6 of 6 sites, and the measured negative U at 2 of 6 sites (with no value at 1). The mean of its two levels was 1.22 eV too low (27% of the gap). This is no independent check. "}, {"for": ["25%: a dangling bond on Si, backed by three N, with Al₀.₂₅Ga₀.₇₅N"], "about": "Plane-wave PAW DFT, with waves that fade out about a cutoff of 510 eV and end at 561, the one k-point (¼, ¼, ¼) and 0.01 eV of Gaussian smearing. The meta-GGA r²SCAN and the screened hybrid HSE06 each relaxed all the atoms, at a fixed lattice. The learned potential PET-MAD proposed the forms. Each defect is in its lowest held charge, and a group such as OH is whole unless a note says otherwise. A layer's band edges are calculated apart, in the same functional on a k-mesh, and lined up by the potential at its inner atoms. They are the bulk material's, and lack a thin layer's confinement, though a monolayer's are those of the lone sheet. A crystal's have r²SCAN's shift from spin–orbit coupling, which nothing else has, and a glass's lie in the tails of its bands. Against 10 measured activation energies of H₂'s reaction with dangling bonds and of the H's loss, with zero-point terms, HSE06 was 0.35 eV off on average (16% of their size). That missed our marks, but beat predicting no change between like cases. The others' mean misses were: HISS 0.36 eV (17%), r²SCAN 0.39 eV (18%). At the Si and Ge of a channel, its barriers counted from H₂ in the gas were on average 0.33 eV too low (21%), and its energies to free an H atom 0.48 eV too high (18%). Some of the measured barriers count from H₂ dissolved in the oxide, which could move that first error by 0.1 eV (6%) either way. Those are all in Si, SiGe, SiC or SiO₂, and no other material's, passivant's or step's energy was checked. r²SCAN's anharmonic X–H stretches were on average 2.6% from 12 measured ones, some of them on free surfaces. That failed our check, as it did no better between like cases than predicting no change. Against 10 measured levels of dangling bonds at Si and SiC under SiO₂, HSE06 was 0.58 eV off on average (28% of the gap). That failed our check, as it did no better between like cases than predicting no change. On Si its +1/0 levels were on average 0.31 eV too low (28%), and its 0/−1 levels 0.13 eV too high (12%). On SiC those of a C adatom over a second-layer C, which may not be the measured centre, were 2.01 eV too high (62%). On the hollow site, which was tried afterwards, its +1/0 level was 0.43 eV too low (13%), and its 0/−1 level 0.92 eV too high (28%). Against 46 measured levels of main-group defects in bulk crystals, placed in the middle of such stacks' channels, HSE06 gave a value for 43, and was 0.13 eV off on average (7% of the gap). That missed our marks, but beat predicting no change between like cases. Against 24 measured levels of transition metals placed likewise, HSE06 was 0.18 eV off on average (13% of the gap). That passed our check. Against 9 measured levels in insulators, which are less surely assigned, HSE06 gave a value for 7, and was 0.54 eV off on average (8% of the insulator's calculated gap), mostly too low. That missed our marks, but beat predicting no change between like cases. Against 36 measured valence offsets at insulators, HSE06 was 0.73 eV off on average (36% of their size), mostly too low. That missed our marks, but beat predicting no change between like cases. HSE06's isotropic hyperfine couplings were a median of 22% from 9 measured ones. That missed our marks, but beat predicting no change between like cases. For Si₃N₄ on the polar faces of Al₀.₂₅Ga₀.₇₅N, the HSE06 barrier for holes from Al₀.₂₅Ga₀.₇₅N into amorphous Si₃N₄, at its (0001) face, is 0.83 eV (19% of the latter layer's calculated gap) under one laboratory's measurement. For Si₃N₄ on the polar faces of Al₀.₂₅Ga₀.₇₅N, the HSE06 barrier for electrons from Al₀.₂₅Ga₀.₇₅N into amorphous Si₃N₄, at its (0001) face, is 0.70 eV (94%) over one laboratory's measurement. At the nitride's K centre (a dangling bond on Si with three N behind it), HSE06 had the neutral's spin on that Si, as measured, at 6 of 6 sites, and the measured negative U at 2 of 6 sites (with no value at 1). The mean of its two levels was 1.22 eV too low (27% of the gap). This is no independent check. "}], "members": [{"member": "0%: a dangling bond on Si, backed by three N, with GaN", "note": "At mid-gap HSE06 has the charge +1 when bare, and 0 with the passivant.", "HSE06": -0.48, "HISS": -0.68, "r²SCAN": -0.71}, {"member": "25%: a dangling bond on Si, backed by three N, with Al₀.₂₅Ga₀.₇₅N", "note": "At mid-gap HSE06 has the charge +1 when bare, and 0 with the passivant.", "HSE06": -0.56, "HISS": -0.73, "r²SCAN": -0.8}], "agreement": {"margin": 0.05, "all methods": {"on_each_member's_sign": {"agree": 2, "disagree": 0}, "on_each_pair's_order": {"agree": 0, "disagree": 0, "too_close_to_tell": 1}}, "HISS against HSE06": {"on_each_member's_sign": {"agree": 2, "disagree": 0}, "on_each_pair's_order": {"agree": 0, "disagree": 0, "too_close_to_tell": 1}, "mean_difference": -0.185, "mean_absolute_difference_as_percent_of_the_mean_size": 35.6, "mean_absolute_difference_in_changes_between_members_as_percent_of_their_mean_size": 37.5}, "r²SCAN against HSE06": {"on_each_member's_sign": {"agree": 2, "disagree": 0}, "on_each_pair's_order": {"agree": 1, "disagree": 0}, "mean_difference": -0.235, "mean_absolute_difference_as_percent_of_the_mean_size": 45.2, "mean_absolute_difference_in_changes_between_members_as_percent_of_their_mean_size": 12.5}}}]}